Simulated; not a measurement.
{"formula": "C18H9Cl3FeI2", "space_group": "P-1", "property": "relaxed structure and formation energy", "method": {"name": "r²SCAN+rVV10", "program": "dft", "known_error": "On molecular and organic crystals with hydrogen in our tests, none with a Hubbard U, it put 14 formation energies 0.1 eV per atom below their measured enthalpies, and made volumes 5% too small, on average. Its competing phases and elements may have used any of our builds. Put on one zero, their energies agreed within 0.13 meV per atom in nine of ten, but about one magnetic run in fifty ended in another state."}, "notes": ["The values with spin–orbit coupling rest on a further run, with no atom moved. All the others leave it out.", "The hull is built from a list of measured and predicted phases of these elements, in the same method. Most of those were relaxed by a learned potential and then loosely by DFT, which in a few left the potential's cell as it was.", "In our tests the cohesive energies of 22 transition metals missed by 0.4 eV per atom on average, and a compound carries its elements' errors in proportion.", "The formation energy leaves out zero-point energy, which matters with so much hydrogen.", "The cohesive energy is relative to free atoms, and not to free molecules.", "An organic compound can lie far above the hull and still keep, since its bonds change only over high barriers.", "The groups are judged by their atoms' distances, and leave out bonds to metals.", "A label such as C1 counts that element's sites, in the structure's order.", "Our list of phases has no other structure of this formula, so none was compared.", "In a crystal of molecules, the gap in r²SCAN+rVV10 was typically 35 to 45% narrower than by G₀W₀ in our tests."], "structure": {"cell": {"a": 7.33, "b": 10.158, "c": 13.622, "alpha": 69.16, "beta": 74.84, "gamma": 72.03}, "sites": [["Fe", "2i", 0.0549, 0.2254, 0.2573], ["C", "2i", 0.0293, 0.5876, 0.8584], ["C", "2i", 0.0815, 0.5648, 0.7565], ["C", "2i", 0.1193, 0.6957, 0.8553], ["C", "2i", 0.1474, 0.0101, 0.3304], ["C", "2i", 0.168, 0.0932, 0.3902], ["C", "2i", 0.2085, 0.658, 0.6897], ["C", "2i", 0.2281, 0.7408, 0.7515], ["C", "2i", 0.2604, 0.0511, 0.2267], ["C", "2i", 0.2921, 0.1863, 0.3236], ["C", "2i", 0.291, 0.6714, 0.5824], ["C", "2i", 0.3228, 0.1982, 0.7732], ["C", "2i", 0.35, 0.16, 0.2224], ["C", "2i", 0.3671, 0.682, 0.4903], ["C", "2i", 0.3878, 0.6466, 0.3186], ["C", "2i", 0.3892, 0.2529, 0.8348], ["C", "2i", 0.4014, 0.2228, 0.6653], ["C", "2i", 0.4516, 0.7001, 0.3828], ["C", "2i", 0.4672, 0.6681, 0.211], ["H", "2i", 0.0666, 0.4648, 0.0743], ["H", "2i", 0.0346, 0.4919, 0.7324], ["H", "2i", 0.0595, 0.9319, 0.357], ["H", "2i", 0.0937, 0.0918, 0.4701], ["H", "2i", 0.1048, 0.7378, 0.9203], ["H", "2i", 0.2751, 0.0074, 0.1626], ["H", "2i", 0.3095, 0.8233, 0.7223], ["H", "2i", 0.3311, 0.2656, 0.3449], ["H", "2i", 0.4418, 0.215, 0.1539], ["I", "2i", 0.1139, 0.0766, 0.8435], ["I", "2i", 0.3806, 0.5792, 0.1192], ["Cl", "2i", 0.2064, 0.555, 0.3783], ["Cl", "2i", 0.2936, 0.2229, 0.968], ["Cl", "2i", 0.3289, 0.1551, 0.5868]], "relaxed_in": "r²SCAN+rVV10", "before_relaxation": {"source": "a measured one from the Crystallography Open Database", "space_group": "P-1", "cell": {"a": 7.439, "b": 10.181, "c": 13.723, "alpha": 69.75, "beta": 74.44, "gamma": 72.23}, "sites": [["Fe", "2i", 0.0532, 0.2254, 0.2572], ["C", "2i", 0.0328, 0.5873, 0.8558], ["C", "2i", 0.0852, 0.5646, 0.7548], ["C", "2i", 0.1212, 0.6937, 0.8537], ["C", "2i", 0.1466, 0.01, 0.3286], ["C", "2i", 0.1667, 0.0934, 0.3877], ["C", "2i", 0.2089, 0.6577, 0.689], ["C", "2i", 0.2281, 0.7392, 0.7512], ["C", "2i", 0.2578, 0.0502, 0.2263], ["C", "2i", 0.2898, 0.1851, 0.3226], ["C", "2i", 0.2925, 0.6718, 0.5808], ["C", "2i", 0.3242, 0.1997, 0.7732], ["C", "2i", 0.3453, 0.1582, 0.2219], ["C", "2i", 0.3674, 0.682, 0.4905], ["C", "2i", 0.3892, 0.6477, 0.3187], ["C", "2i", 0.3915, 0.2536, 0.8335], ["C", "2i", 0.4028, 0.2238, 0.6662], ["C", "2i", 0.4528, 0.7007, 0.3816], ["C", "2i", 0.4675, 0.6683, 0.2117], ["H", "2i", 0.0463, 0.4597, 0.0862], ["H", "2i", 0.0463, 0.5007, 0.7346], ["H", "2i", 0.0737, 0.9415, 0.3527], ["H", "2i", 0.1088, 0.0887, 0.4575], ["H", "2i", 0.1105, 0.7279, 0.9102], ["H", "2i", 0.271, 0.0122, 0.1715], ["H", "2i", 0.2984, 0.8092, 0.7281], ["H", "2i", 0.3272, 0.2505, 0.3419], ["H", "2i", 0.4252, 0.2037, 0.1636], ["I", "2i", 0.1168, 0.079, 0.8429], ["I", "2i", 0.3795, 0.5795, 0.1205], ["Cl", "2i", 0.2093, 0.5556, 0.378], ["Cl", "2i", 0.2955, 0.2247, 0.9667], ["Cl", "2i", 0.3294, 0.1554, 0.588]]}}, "values": {"formation_energy_eV_per_atom": 0.134, "energy_above_hull_meV_per_atom": 361, "cohesive_energy_eV_per_atom": 5.07, "band_gap_eV": 2.0, "gap_is_direct": true, "least_direct_gap_eV": 2.0, "density_g_per_cm3": 2.4, "volume_Å3_per_atom": 13.46, "magnetic_order": "none", "formation_energy_with_spin_orbit_eV_per_atom": 0.134, "band_gap_with_spin_orbit_eV": 1.99, "least_direct_gap_with_spin_orbit_eV": 1.99, "covalent_groups_of_non_metals_per_formula_unit": {"C13H4Cl3I2": 1, "C5H5": 1}, "dimensions_of_bonding": 0, "is_polar": false, "nearest_neighbours_Å": {"C–H": 1.08, "C–C": 1.21, "C–Cl": 1.72, "Fe–C": 2.02, "C–I": 2.08}, "neighbours": {"Fe": "10 C (2 at 2.02, 6 at 2.03 and 2 at 2.04 Å)", "C1, C2, C3, C4, C5, C7, C8, C9 and C12": "1 H at 1.08 Å, 2 C at 1.42 to 1.44 Å (C–C–C 108°) and 1 Fe at 2.02 to 2.04 Å", "C6": "3 C (1 at 1.40 and 2 at 1.44 Å) and 1 Fe at 2.03 Å", "C10 and C13": "2 C (1 at 1.21 and 1 at 1.40 Å) (178° apart)", "C11 and C18": "2 C at 1.39 to 1.40 Å (119° apart) and 1 I at 2.08 to 2.09 Å", "C14, C15 and C16": "2 C at 1.39 to 1.41 Å (121° apart) and 1 Cl at 1.72 Å", "C17": "3 C (1 at 1.40 and 2 at 1.41 Å)", "H1, H2, H3, H4, H5, H6, H7, H8 and H9": "1 C at 1.08 Å", "I1 and I2": "1 C at 2.08 to 2.09 Å", "Cl1, Cl2 and Cl3": "1 C at 1.72 Å"}, "lowest_mixture_of_other_formulas": [{"formula": "C", "share_of_atoms": 0.477}, {"formula": "CH4", "space_group": "I-43m", "share_of_atoms": 0.341, "formation_energy_eV_per_atom": -0.258, "structure_is_from": "the Materials Project"}, {"formula": "FeCl3", "space_group": "R-3", "share_of_atoms": 0.121, "formation_energy_eV_per_atom": -1.153, "structure_is_from": "the Materials Project"}, {"formula": "I2", "share_of_atoms": 0.061}], "energy_above_that_mixture_meV_per_atom": 361}, "measured": ["Measured at 110 K: a = 7.439 Å, b = 10.181 Å, c = 13.723 Å, α = 69.75°, β = 74.44° and γ = 72.23° (Pfaff et al., Dalton transactions, 2014; COD 7032266). The relaxed volume is 2.7% smaller. In the measured cell, the relaxed fractional coordinates put every atom but H within 0.05 Å of its measured place, and every H within 0.20 Å. A measured place of H is often rough, above all where it was found with X-rays, which hardly see H and put it too near the atom that it is bonded to."], "notes_on_the_results": {"notes": ["DFT reaches this structure both by itself and after a learned potential has taken the relaxation's first steps. No distortion of lower symmetry was looked for, except any that an order of spins or orbitals brings, so the crystal may be unstable against one.", "The strongest bonds, judged by their lengths, form separate FeC₁₈H₉I₂Cl₃ groups, and the shortest contact between those is H–H at 2.27 Å. Between atoms other than H it is C–C at 3.21 Å.", "The formation energy is relative to ferromagnetic bcc Fe, graphite, H₂ molecules, solid I₂ and Cl₂ molecules.", "No moments survive from a start with parallel spins.", "The band gap is direct, at the zone-boundary point k = (0.5, 0.5, 0.5). Here k is in the reciprocal axes of the conventional cell."]}, "run_times": {"relaxation_and_ground_state": ["The learned potential PET-OMat, first guess at the structure, which DFT may not use (66 atoms): 41 s on 4 vCPUs (AMD EPYC).", "r²SCAN+rVV10 single point, 3 runs (66 atoms): from 15 s (8 k-points) to 35 s (12 k-points, spin-polarised) on 16 vCPUs (Intel Xeon), summing to 77 s.", "r²SCAN+rVV10 relaxation, 4 runs (66 atoms): from 21 s (12 k-points, 2 steps) to 84 s (12 k-points, 12 steps) on 16 vCPUs (Intel Xeon), summing to 3.5 min.", "r²SCAN+rVV10 single point with band energies, 3 runs (66 atoms, 12 k-points): from 21 s (bands at 69 k-points) to 43 s (bands at 48 k-points) on 16 vCPUs, summing to 87 s.", "r²SCAN+rVV10+SOC single point with band energies (66 atoms, 8 k-points, bands at 11 k-points): 94 s on 16 vCPUs (Intel Xeon).", "Together these used 2.1 vCPU-hours."]}}